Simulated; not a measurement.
{"formula": "CsMg4AsP2", "space_group": "P4/mmm", "property": "Bader charges", "method": {"name": "r²SCAN+rVV10, with Bader's analysis of the density", "program": "our DFT code", "known_error": "In our tests on over 100 crystals, our DFT code's and VASP's mean charges of an element differed by 0.01 e in the median, and by about 0.3 e at most, in perchlorates, where our DFT code's match a calculation with all the electrons."}, "notes": ["A Bader charge is not an oxidation state: in a salt it's usually smaller, and in an alloy it also counts how the atoms share the space.", "Our own script averages the atoms' charges, and gives any maximum of the density on a bond between two like atoms of a non-metal or metalloid to those atoms.", "The remaining notes are on the crystal's structure and ground state.", "The gap in r²SCAN+rVV10 is typically 20 to 30% too narrow, by our tests."], "values": {"mean_charges_e": {"Cs": 0.78, "Mg": 1.6, "As": -2.54, "P": -2.31}, "mean_basin_volumes_Å3": {"Cs": 39.5, "Mg": 6.8, "As": 44.4, "P": 46.5}}, "structure": {"cell": {"a": 4.398, "c": 10.543}, "sites": [["Cs", "1a", 0, 0, 0], ["Mg", "4i", 0, 0.5, 0.3407], ["As", "1b", 0, 0, 0.5], ["P", "2h", 0.5, 0.5, 0.2232]], "relaxed_in": "r²SCAN+rVV10", "starting_structure": "a calculated one from the Open Quantum Materials Database"}, "ground_state": {"method": "r²SCAN+rVV10", "program": "our DFT code", "energy_above_hull_meV_per_atom": 18, "magnetic_order": "none"}, "run_times": {"this_property": ["Our DFT code, r²SCAN+rVV10 single point with Bader charges (8 atoms, 196 k-points): 12 s on 4 vCPUs (Intel Xeon)."]}}